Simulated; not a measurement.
{"formula": "Nb2Si2O8(SO4)", "space_group": "Cc", "property": "piezoelectric response", "method": {"name": "r²SCAN, from the Berry phases and stresses of strained cells, the Born charges and the vibrations at Γ, at 0 K", "program": "dft", "known_error": "In our tests of r²SCAN on three crystals like wurtzite, d₃₃ was 2 to 20% from the measured one, and a soft crystal's coefficients, or those whose electrons' and atoms' parts largely cancel, can be much further off."}, "notes": ["The coefficients are the independent ones of one domain, in Voigt's notation, with x along a and y in the plane of a and b. e is for a held strain, and d for a free crystal. Both change sign in the inverted crystal.", "The remaining notes are on the crystal's structure and ground state.", "In a wide-gap oxide of Ti, V, Nb, Ta, Mo or W, the gap in r²SCAN is typically 0 to 15% below the measured edge of absorption, by our tests."], "structure": {"cell": {"a": 15.338, "b": 8.8, "c": 9.1, "beta": 125.23}, "sites": [["Nb", "4a", 0, 0.233, 0], ["Nb", "4a", 0.2248, 0.2521, 0.6648], ["Si", "4a", 0.1117, 0.0326, 0.8315], ["Si", "4a", 0.2487, 0.3897, 0.3346], ["S", "4a", 0.4676, 0.1054, 0.8338], ["O", "4a", 0.0338, 0.1399, 0.8559], ["O", "4a", 0.031, 0.0678, 0.1514], ["O", "4a", 0.0646, 0.3324, 0.4955], ["O", "4a", 0.1374, 0.3239, 0.1627], ["O", "4a", 0.1803, 0.0788, 0.5012], ["O", "4a", 0.1839, 0.1389, 0.7979], ["O", "4a", 0.2534, 0.3614, 0.5148], ["O", "4a", 0.2533, 0.4292, 0.8053], ["O", "4a", 0.3495, 0.3054, 0.3564], ["O", "4a", 0.3775, 0.18, 0.8263], ["O", "4a", 0.4591, 0.0585, 0.3513], ["O", "4a", 0.4604, 0.1354, 0.6701]], "relaxed_in": "r²SCAN", "starting_structure": "a calculated one from the Materials Project"}, "values": {"largest_longitudinal_e_C_per_m2": 0.3, "largest_longitudinal_d_pC_per_N": 2.3, "largest_shear_d_pC_per_N": 5.4, "size_of_hydrostatic_d_pC_per_N": 0.9, "largest_longitudinal_g_mV_m_per_N": 26.4, "largest_thickness_coupling_k2_percent": 0.6, "largest_shear_thickness_coupling_k2_percent": 1.2, "largest_clamped_film_e31f_C_per_m2": 0.21, "largest_harvesting_figure_GPa": 0.54, "e_C_per_m2": {"e11": 0.29, "e12": 0.07, "e13": 0.01, "e15": -0.02, "e24": 0.19, "e26": 0.07, "e31": -0.06, "e32": -0.1, "e33": -0.07, "e35": 0.08}, "d_pC_per_N": {"d11": 2.2, "d12": 0.0, "d13": -2.4, "d15": -0.9, "d24": 4.8, "d26": 2.4, "d31": 0.0, "d32": -0.2, "d33": -0.7, "d35": 1.5}, "elastic_constants_GPa": {"C11": 196, "C12": 92.3, "C13": 61.9, "C22": 189, "C23": 58.6, "C33": 57.4, "C44": 44.8, "C55": 45.9, "C66": 52.3, "C15": -2.6, "C25": -15.5, "C35": -10.0, "C46": -11.5}}, "ground_state": {"method": "r²SCAN", "program": "dft", "energy_above_hull_meV_per_atom": 0, "magnetic_order": "none"}, "notes_on_the_results": {"notes": ["The longitudinal e is largest in size along (x, y, z) = (−0.98, 0.00, 0.18), at −0.30 C/m². Of that, −0.06 comes from the electrons with the atoms held, and −0.24 from the atoms' shifts, to which the vibration at 886 cm⁻¹ (67% O and 33% Si, by kinetic energy) gives −0.19.", "A plate's most nearly longitudinal thickness vibration has a coupling k² of up to 0.6%, with the plate's normal along (x, y, z) = (−0.96, 0.00, 0.28). Along it, the static permittivity with the cell held is 9.6, and the stiffness against stretching is 193 GPa. A shear thickness vibration's k² is up to 1.2%, with the normal along b. Its motion is along (x, y, z) = (0.59, 0.00, 0.81), with an e of 0.19 C/m² in size and a stiffness at zero field of 36.5 GPa. The static permittivity along that normal is 9.3.", "In a film that its substrate holds in the plane, the transverse coefficient e₃₁,f, which is the charge on its faces for a stretch in the plane, is up to 0.21 C/m² in size, with the film's normal along (x, y, z) = (0.15, 0.62, 0.77). With that normal, e₃₁,f is −0.21 C/m² for a stretch along (x, y, z) = (0.04, 0.78, −0.63), against −0.08 for one across that. Of the −0.21, +0.01 comes from the electrons with the atoms held, and −0.22 from the atoms' shifts. The harvesting figure e₃₁,f²/ε is up to 0.54 GPa, with the normal along (x, y, z) = (0.14, 0.62, 0.77), where the film's relative permittivity is 9.3.", "In size, the largest longitudinal d is 2.3 pC/N, along (x, y, z) = (−0.99, 0.00, 0.10). The largest voltage coefficient g of a plate with electrodes on its faces, which is d over the free crystal's permittivity, both along its normal, is 26.4 mV m/N, along (x, y, z) = (−0.99, 0.00, 0.12). The largest shear coefficient of any cut is 5.4 pC/N in size, with the field along b, and the shear in a plane that contains the field. The hydrostatic coefficient, which is the polarisation that an equal pressure on all sides gives, is 0.9 pC/N in size."]}, "run_times": {"this_property": ["r²SCAN DFPT Γ-point phonons, permittivity and Born charges with their ground state (34 atoms, 3×3×3 k-mesh, further k-points of its own for the field's response): 2.9 min on 16 vCPUs (Intel Xeon).", "r²SCAN single point with Berry-phase polarisation, 5 runs (34 atoms, 3×3×3 k-mesh): 38 s each on 4 vCPUs (Intel Xeon), summing to 3.2 min.", "r²SCAN single point with Berry-phase polarisation, 4 runs (34 atoms, 3×3×3 k-mesh): 16 to 22 s each on 16 vCPUs (Intel Xeon), summing to 76 s.", "Together these used 79 vCPU-minutes."]}}